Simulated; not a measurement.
{"property": "binding energies and charge levels of a defect pair", "host": "bulk 2H-MoS₂", "formula": "MoS2", "space_group": "P6_3/mmc", "defect": "N on a site of S next to W on a site of Mo", "symbol": "N_S–W_Mo", "method": "The defects' values and the gaps are calculated by DFT, and not measured. The main ones are the hybrid HSE06's, with r²SCAN's beside them where those were obtained. The program is the DFT code, a plane-wave PAW code, at 420 eV, with one mean-value k-point in each supercell. In every functional the cell is held at the measured lattice, and the host's sites and the distances between them are r²SCAN's. At each charge r²SCAN relaxed many starts in the small cell (sites, bonds made or broken, spins and random moves), and the best of those in the main cell. HSE06 then relaxed the best few at the charges that might be stable, with further starts where a carrier might settle on one atom. Charged cells have Kumagai and Oba's correction (Phys. Rev. B 89, 195205), by our own code, with the static permittivity. Band edges are the perfect crystal's in the same functional, a hybrid's from a coarse mesh plus r²SCAN's change to a fine one, and they aren't shifted to the measured gap. As a check of the size, r²SCAN's lowest structures were relaxed again in the large cell. There is no spin–orbit coupling, dispersion term or vibrational energy. Each run's spin is collinear and fixed. Open shells with no net spin were tried only on dangling bonds in a covalent crystal, or where some moments had turned over by themselves. Holes on separate anions were mostly tried only with parallel spins, so their net spin is undecided.", "known_error": "Against 60 measured levels of pairs, most of them in Si and none a deep one in an oxide, this method's HSE06 missed by 0.09 eV on average and by at most 0.42, so close levels or spins may be in the wrong order, and 14 of the 60 came out metastable or at or beyond a band's edge. Against 18 measured binding energies HSE06 missed by 0.21 eV on average and by at most 0.74, nearly always binding too strongly. Other functionals' values weren't checked against measurements. Levels in wide-gap oxides and nitrides are probably less sure, since they move with the share of exact exchange. The large cell moved about 95% of r²SCAN's levels and bindings by 0.09 eV or less, though it tends to move a layered host's further. Searching 61 defects again, with three times the random moves, found a lower state in HSE06 for 5 of them, by 0.2 to 0.5 eV, and at 7 of 183 stable charges.", "definitions": "The two parts are nearest neighbours of their kinds of site, and an interstitial lies beside its partner or on an atom beside it. A binding energy is the separate parts' energy less the pair's, so it's positive where they attract. At a fixed charge the parts share it in the cheapest way that their counted states allow, which may leave a hole (h⁺) or an electron (e⁻) to the crystal. At a given Fermi level each has its own stable charge, and electrons come and go at that level. A neutral defect is the lowest of its neutral state and its charged ones with their carriers given to the crystal, at the band's edge or self-trapped. Each charge has the lowest sites, shape and spin that were found for it, so a level may join states on unlike sites. Levels are thermodynamic. Stable charges, structures and unlabelled values are HSE06's. A level at or just beyond an edge is of a localised state, and may lie inside the real gap, above all where HSE06's is too narrow. Another functional's values are for the same charges, from its own valence band, and may lie outside its own gap. They're left out where no such state was obtained in it, or its lowest isn't counted. A state isn't counted if a carrier has over 30% of its weight spread on the far half of the atoms, so shallow, hydrogen-like levels are missing, and such a donor or acceptor shows as charged across the gap. Nor is one in which the host breaks down at an extreme charge, by joining its anions with more holes than the parts bring or by further atoms leaving their sites, though most that have a milder charge's shape do count, as do most pairs with v_O at +2. Such states weren't searched in full. A state's energy is its cell's less the perfect cell's, with its electrons exchanged at the valence band's top and no reservoir for its atoms. Its nearest atoms are in Å from its middle. An atom's moment is the spin in its share of the cell, which can be a neighbour's dangling bond's. A small v is a vacancy.", "notes_with_values_in_HSE06_unless_they_name_another_method": [], "band_gap_eV": {"HSE06": 1.44, "r2SCAN": 1.0}, "binding_energies": {"at_fixed_charge": [{"reaction": "N_S(0) + W_Mo(0) → N_S–W_Mo(0)", "binding_eV": {"HSE06": 0.07, "r2SCAN": 0.08, "r2SCAN_in_the_large_cell": 0.08}}, {"reaction": "N_S(-1) + W_Mo(0) → N_S–W_Mo(-1)", "binding_eV": {"HSE06": 0.07, "r2SCAN": 0.07, "r2SCAN_in_the_large_cell": 0.08}}], "by_fermi_level_in_HSE06": [{"fermi_level": "the valence band's top", "reaction": "N_S(0) + W_Mo(0) → N_S–W_Mo(0)", "binding_eV": {"HSE06": 0.07}}, {"fermi_level": "mid-gap", "reaction": "N_S(-1) + W_Mo(0) → N_S–W_Mo(-1)", "binding_eV": {"HSE06": 0.07}}, {"fermi_level": "the conduction band's bottom", "reaction": "N_S(-1) + W_Mo(0) → N_S–W_Mo(-1)", "binding_eV": {"HSE06": 0.07}}], "between_neutral_defects_in_HSE06": {"binding_eV": {"HSE06": 0.07}, "with_their_carriers_in_the_crystal": []}, "further_apart_in_r2SCAN": {"charge": -1, "about": "Some pairings beyond nearest neighbours, on the nearest pair's kinds of site, each relaxed once at its spin, with no search. A negative energy means that it's bound more strongly.", "pairings": [{"sites_apart_Å": 3.98, "energy_above_the_nearest_pair_eV": {"r2SCAN": 0.06}}, {"sites_apart_Å": 4.61, "energy_above_the_nearest_pair_eV": {"r2SCAN": 0.07}}, {"sites_apart_Å": 5.08, "energy_above_the_nearest_pair_eV": {"r2SCAN": 0.09}}]}}, "stable_charges_in_HSE06": [0, -1], "charge_transition_levels": [{"transition": "(0/-1)", "above_valence_band_eV": {"HSE06": 0.28, "r2SCAN": 0.13, "r2SCAN_in_the_large_cell": 0.11}, "below_conduction_band_in_HSE06_eV": 1.15}], "parts_alone": {"N_S": {"stable_charges_in_HSE06": [0, -1], "charge_transition_levels": [{"transition": "(0/-1)", "above_valence_band_eV": {"HSE06": 0.28, "r2SCAN": 0.12, "r2SCAN_in_the_large_cell": 0.11}, "below_conduction_band_in_HSE06_eV": 1.16}]}, "W_Mo": {"stable_charges_in_HSE06": [0], "charge_transition_levels": []}}, "states": [{"method": "HSE06", "charge": 1, "stable_for_fermi_levels_eV": null, "net_spin_μB": 0, "structure": "One W lies on a 6-fold site of Mo, with 1 N at 1.98 Å, 5 S at 2.40 to 2.42 Å and 2 Mo at 3.00 Å. One N lies 0.59 Å from a 3-fold site of S, with 1 W at 1.98 Å and 2 Mo at 2.00 Å. Those two atoms are 1.98 Å apart.", "energy_eV": {"HSE06": -4906.77}, "of_which_Kumagai_Oba_correction_eV": 0.02}, {"method": "HSE06", "charge": 0, "stable_for_fermi_levels_eV": [0.0, 0.28], "net_spin_μB": 1, "structure": "One W lies on a 6-fold site of Mo, with 1 N at 1.99 Å, 5 S at 2.40 to 2.41 Å and 2 Mo at 3.01 Å. One N lies 0.59 Å from a 3-fold site of S, with 1 W at 1.99 Å and 2 Mo at 2.01 Å. Those two atoms are 1.99 Å apart. Its largest moments, in μB, are 0.23 on N.", "energy_eV": {"HSE06": -4906.873}, "of_which_Kumagai_Oba_correction_eV": 0, "nearest_atoms": ["W 0.75 0.43 0.49", "N -0.75 -0.43 -0.49", "Mo -2.26 0.43 0.50", "Mo -0.76 -2.17 0.50", "S 2.41 -0.43 2.00", "S 0.83 2.30 2.00", "S 0.80 2.26 -1.06", "S 2.36 -0.44 -1.06", "S -0.76 -0.44 2.17", "Mo 2.41 -2.27 0.46", "S 0.80 -3.14 -1.06", "S -2.32 2.27 -1.06", "Mo -0.76 3.22 0.46", "S -2.32 -3.13 -1.06", "S -3.88 -0.44 -1.06", "Mo 2.41 3.22 0.46", "Mo 3.99 0.48 0.46"]}, {"method": "HSE06", "charge": -1, "stable_for_fermi_levels_eV": [0.28, 1.44], "net_spin_μB": 0, "structure": "One W lies on a 6-fold site of Mo, with 1 N at 1.99 Å, 5 S at 2.40 to 2.41 Å and 2 Mo at 2.98 Å. One N lies 0.55 Å from a 3-fold site of S, with 1 W at 1.99 Å and 2 Mo at 2.02 Å. Those two atoms are 1.99 Å apart.", "energy_eV": {"HSE06": -4906.59}, "of_which_Kumagai_Oba_correction_eV": 0.186, "nearest_atoms": ["W 0.74 0.43 0.51", "N -0.74 -0.43 -0.51", "Mo -0.75 -2.16 0.53", "Mo -2.25 0.43 0.53", "S 0.84 2.30 2.02", "S -0.75 -0.43 2.19", "S 2.41 -0.42 2.02", "S 0.81 2.26 -1.05", "S 2.36 -0.43 -1.05", "S 0.80 -3.13 -1.04", "S -2.31 2.26 -1.04", "S -2.30 -3.13 -1.04", "Mo -0.75 3.22 0.49", "Mo 2.41 -2.26 0.49", "S -3.86 -0.43 -1.04", "Mo 2.43 3.22 0.48", "Mo 4.00 0.49 0.48"]}], "search": {"charges_tried": [-3, -2, -1, 0, 1, 2, 3], "r2SCAN_relaxations_in_the_small_cell": 283, "r2SCAN_relaxations_in_the_main_cell": 8, "HSE06_relaxations": 3}, "host_crystal": {"lattice": "measured (Physical Review B 65, 0921051, 2002), with the atoms relaxed in r²SCAN", "primitive_cell_Å": ["3.1690 0.0000 0.0000", "-1.5845 2.7444 0.0000", "0.0000 0.0000 12.3240"], "atoms_Å": ["Mo 0.0000 1.8296 3.0810", "Mo 1.5845 0.9148 9.2430", "S 0.0000 1.8296 7.6898", "S 1.5845 0.9148 4.6342", "S 1.5845 0.9148 1.5278", "S 0.0000 1.8296 10.7962"], "static_permittivity_in_r2SCAN_xx_yy_zz": [14.9, 14.9, 6.0], "supercells": {"small": {"atoms": 72, "nearest_image_Å": 11}, "main": {"atoms": 120, "nearest_image_Å": 12.7, "matrix": [[4, 0, 0], [0, -1, -1], [3, 5, 0]], "k_point": [0.23, 0.27, 0.25]}, "large": {"atoms": 240, "nearest_image_Å": 17.6}}}, "run_times": ["search of many r²SCAN relaxations, four at a time, in the small cell, 10 runs (72 atoms): 792 to 2,211 s each on 16 vCPUs (AMD EPYC).", "r²SCAN relaxation, in the main cell, 15 runs: 61 to 134 s each on 8 vCPUs (AMD EPYC, Intel Xeon).", "HSE06 band edges, in the primitive cell (6 atoms): 14 s on 32 vCPUs (AMD EPYC).", "r²SCAN band edges, in the primitive cell, 2 runs (6 atoms): 10 s each on 32 vCPUs (AMD EPYC).", "HSE06 relaxation, in the main cell, 4 runs: 6 to 11 s each on one H100.", "r²SCAN relaxation, in the large cell: 50 s on 32 vCPUs (AMD EPYC).", "r²SCAN relaxation, in the large cell, 3 runs: 6 to 8 s each on one H100."]}